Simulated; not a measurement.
{"formula": "SrHI", "space_group": "P4/nmm", "property": "lattice thermal conductivity", "of": {"temperature_K": 600}, "method": {"name": "the phonons' Boltzmann equation with three-phonon, four-phonon and isotope scattering, and wave-like tunnelling between branches, on forces from r²SCAN+rVV10", "program": "The DFT code, phono3py 4.13 and FourPhonon 1.3, with our own scripts for the force constants", "known_error": "In our tests near 300 K, some in PBEsol, crystals that were too anharmonic for this method or had imaginary modes came out at 0.3 to 4 times the measured value."}, "notes": ["The crystal is taken as perfectly ordered, and any mixing of its elements on one kind of site, as in a solid solution, would usually lower the conductivity, and greatly if their masses differ widely.", "Wavevectors q are in the reciprocal axes of the conventional cell.", "The values leave out spin–orbit coupling.", "The remaining notes are on the crystal's structure and ground state.", "The gap in r²SCAN+rVV10 is typically 20 to 30% too narrow, by our tests.", "With spin–orbit coupling a gap in r²SCAN+rVV10 is usually too narrow, so it needn't be nearer the real one than the gap without."], "caution": "Some of these results are doubtful; see the notes after them.", "structure": {"origin_choice": 2, "cell": {"a": 4.303, "c": 8.381}, "sites": [["Sr", "2c", 0.25, 0.25, 0.1551], ["H", "2a", 0.75, 0.25, 0], ["I", "2c", 0.25, 0.25, 0.6678]], "relaxed_in": "r²SCAN+rVV10", "starting_structure": "a calculated one from the Materials Project"}, "values": {"conductivity_W_per_m_K": null}, "ground_state": {"method": "r²SCAN+rVV10", "program": "dft", "energy_above_hull_meV_per_atom": 0, "magnetic_order": "none"}, "notes_on_the_results": {"notes": ["The conductivity isn't settled, since at 600 K the calculated widths of its phonons are on average 8.9% of their frequencies, and we trust this perturbation theory only up to 8%. The fitted force constants give no imaginary phonon.", "The solution itself came to 1.20 W/(m K), as a mean over directions. That and the figures below may be far off, and count as no values. In our tests, crystals that were too anharmonic mostly came out at 0.4 to 0.9 times their measured conductivities, but CuI at 4 times. The force constants were fitted to the forces in 108 randomly displaced supercells, with Born charges found by perturbation theory with r²SCAN.", "By direction, the solution came to 1.43 W/(m K) in the plane of a and b, and 0.76 along c. Across weak bonds the value is the least sure: in three layered crystals, other random supercells moved it by 11 to 24%, and the ratio of the best direction to the worst by up to 37%.", "The heat capacity is 1.45 MJ/(m³ K). In displacements as large as classical thermal motion's, the cubic forces are 29% of the harmonic ones. The strongest bonds set that figure, which says little of a loosely held atom. Over all the modes, most of which carry little heat, the phonons' widths are on average 8.9% of their frequencies. Four-phonon collisions make 16% of the scattering of those that carry the heat.", "Half of the heat is carried by phonons below 48 cm⁻¹, and nine tenths below 101, in a spectrum that reaches 1000 and whose widest gap runs from 160 to 754. Half is carried by free paths of over 5.3 nm, in modes that hold 4.2% of the heat capacity. Half is carried by phonons that are faster than 1.8 km/s, and half by those that live longer than 3.1 ps. These medians follow whichever modes still carry the heat, so more scattering can raise them.", "By frequency, in steps of 20 cm⁻¹ from zero, the shares of the heat are 19, 22, 24, 22, 4, 4 and 2%, with 4% above 140. By branch, counted from the lowest at each wavevector, the first 6 carry 23, 21, 25, 7, 6 and 6%, and the other 12 together 12%.", "These are the 8 modes with the largest shares of the heat on this mesh of 2,025 wavevectors, each with its number of equivalent wavevectors, its frequency, speed and lifetime, and their joint share: branch 3 at q = (1/15, 0, 0), ×4, 19 cm⁻¹, 3.7 km/s, 45 ps, 5.7%; branch 3 at q = (1/15, 0, 1/9), ×8, 23 cm⁻¹, 3.4 km/s, 11 ps, 2.1%; branch 2 at q = (1/15, 0, 0), ×4, 12 cm⁻¹, 2.4 km/s, 29 ps, 1.5%; branch 2 at q = (1/15, 1/15, 0), ×4, 16 cm⁻¹, 2.2 km/s, 40 ps, 1.5%; branch 1 at q = (1/15, 0, 1/9), ×8, 9 cm⁻¹, 1.9 km/s, 28 ps, 1.5%; branch 2 at q = (1/15, 1/15, 1/9), ×8, 19 cm⁻¹, 2.2 km/s, 17 ps, 1.1%; branch 2 at q = (1/15, 0, 1/9), ×8, 15 cm⁻¹, 2.2 km/s, 13 ps, 1.0%; branch 1 at q = (1/15, 1/15, 1/9), ×8, 14 cm⁻¹, 2.1 km/s, 13 ps, 0.8%. The modes nearest Γ also stand for the longer waves that the mesh misses, so their shares, and those of the lowest frequencies, depend on the mesh. The four-phonon rates are sampled at random, so the lifetime and share of a mode that is scattered mostly that way can be far off.", "It would be 20% higher without four-phonon scattering, the same with one isotope of each element, and 3% lower by relaxation times, which treat every collision as resisting the flow. Tunnelling between modes gives 10% of it, or 0.11 W/(m K), which is left out of the shares of the heat above. Our own correction for the longest sound waves, which phono3py's mesh samples poorly, gives 7% of the conductivity. In grains of 100 nm, whose walls scatter every phonon, it is 1.05 W/(m K), or 88% as much. That includes 0.12 W/(m K) of tunnelling, which was calculated again with the walls' scattering added to the modes' widths. Of the heat in those grains, tunnelling aside, half is carried below 53 cm⁻¹ and nine tenths below 109, and the lowest three branches carry 65%. With tunnelling, the conductivity within such a grain is 1.23 W/(m K) along a, 1.23 along b and 0.70 along c. Tunnelling isn't calculated again for the mean values without four-phonon scattering and with one isotope of each element, but is held at 0.11 W/(m K).", "By the fitted force constants, the lowest optical mode at Γ is 65 cm⁻¹, moving the atoms mostly perpendicular to c, with 85% of its kinetic energy on I and 15% on Sr; and the lowest mode of the waves that double the cell, at Z, is 29 cm⁻¹, moving the atoms mostly along c, with 53% of its kinetic energy on Sr and 47% on I. Under 40 cm⁻¹ the fit can be off by tens of cm⁻¹, and can hide a weak instability. A mode can be low because its atoms are heavy, so these shares needn't show which atom is held most loosely.", "At 600 K its phonons are strongly damped. Heat then also shifts their frequencies, which is left out, and can change the value by a third or more. Hydrogen's zero-point motion is large, and its effect on the force constants is left out. In our test, r²SCAN gave LiH 1.5 times its measured conductivity, and NaH 3 times a pressed pellet's.", "A separate calculation of its harmonic spectrum, by frozen waves, found no imaginary mode at its own wavevectors."]}, "run_times": {"this_property": ["Drawing of randomly displaced supercells: 1 s on 4 vCPUs (AMD EPYC).", "r²SCAN+rVV10 single point, 88 runs: from 7 s (18 atoms, 6 k-points) to 20 s (30 atoms, 6 k-points) on 4 vCPUs (AMD EPYC), summing to 19 min.", "r²SCAN+rVV10 single point, 24 runs (30 atoms): from 6 s to 9 s (both of those: 2×2×2 k-mesh) on 16 vCPUs (AMD EPYC), summing to 3.0 min.", "r²SCAN DFPT permittivity and Born charges with their ground state (6 atoms, 64 k-points, further k-points of its own for the field's response): 19 s on 4 vCPUs (AMD EPYC).", "phono3py and FourPhonon, phonon Boltzmann transport with three-phonon scattering and randomly sampled four-phonon processes, after a fit of force constants to given forces (6 atoms, 2,025 three-phonon q-points): 5.0 min on 16 vCPUs (AMD EPYC).", "Together these used 3.4 vCPU-hours."]}}